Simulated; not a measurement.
{"formula": "PdSb", "space_group": "P2_1/m", "property": "orbital make-up of the electronic states", "method": {"name": "r²SCAN, with Löwdin's projections of the states", "program": "our DFT code", "known_error": "In our tests on 61 crystals, our DFT code and VASP agreed within 0.05 eV on a centre and 1 point on a share nine times in ten, but another choice of orbitals often changes a share by 10 to 60% of itself, and typically moves a centre by 0.1 eV, or by 0.3 for an early metal's d and 0.7 for a metal's p."}, "notes": ["Our DFT code projects the states on free atoms' orbitals, made orthogonal by Löwdin's method, and our own script averages over energy, so counts and shares are approximate.", "A shell's centre is the mean energy of the middle 80% of its filled states, over all its element's atoms, and its marks are the means around their 10% and 90% points. Its count includes its share of the bonds, so a formally empty shell has one too.", "Energies are from the Fermi level, and states are counted down to −12 eV, or −17 for Sb 5s and Sb 5p. A shell may have gaps between its marks, so its centre is a mean and needn't be a level. Weight in a distant band can pull a mark far out, and the centre too.", "Densities of states are of both spins, and are converged to about 5%, except beside narrow peaks and in dips. Those at the Fermi level are averaged over about 0.1 eV, so beside a steep edge they take in its tail.", "The rest of the states lies in shells that aren't named, such as most elements' outer s, or in no orbital, as between the atoms. Most metals' empty p shells aren't projected on, so their neighbours' counts and shares take in part of that weight.", "These states are calculated without spin–orbit coupling, which would split Sb 5p."], "structure": {"cell": {"a": 4.037, "b": 3.724, "c": 5.434, "beta": 103.31}, "sites": [["Pd", "2e", 0.168, 0.25, 0.1878], ["Sb", "2e", 0.3152, 0.25, 0.7089]], "relaxed_in": "r²SCAN", "starting_structure": "a calculated one from the Alexandria database"}, "values": {"filled_shells": {"Pd 4d": {"electrons_per_atom": 9.3, "centre_eV": -3.52, "lower_mark_eV": -5.2, "upper_mark_eV": -2.0}, "Sb 5s": {"electrons_per_atom": 1.7, "centre_eV": -9.45, "lower_mark_eV": -11.5, "upper_mark_eV": -2.5}, "Sb 5p": {"electrons_per_atom": 3.2, "centre_eV": -3.74, "lower_mark_eV": -6.5, "upper_mark_eV": -0.8}}, "states_at_the_fermi_level_per_eV_per_atom": 0.47, "mean_states_per_eV_per_atom_in_ranges_from_the_fermi_level": {"−1.5 to 0 eV": 0.42, "−0.3 to 0 eV": 0.39, "0 to 0.3 eV": 0.53, "0 to 1.5 eV": 0.47}, "shares_at_the_fermi_level_percent": {"Sb 5p": 53, "Pd 4d": 30, "Sb 5s": 9, "the rest": 8}, "states_at_the_fermi_level_per_eV_per_atom_of_its_element": {"Pd 4d": 0.28, "Sb 5s": 0.083, "Sb 5p": 0.5}}, "ground_state": {"method": "r²SCAN", "program": "our DFT code", "energy_above_hull_meV_per_atom": 102, "magnetic_order": "none"}, "notes_on_the_results": {"notes": ["Within 1.5 eV of the Fermi level the density of states, per eV and atom and averaged over about 0.1 eV, is highest (0.54) at +0.20 eV. Within 1.5 eV of the Fermi level it is lowest (0.37) at −0.30 eV.", "The remaining notes are on the crystal's structure and ground state.", "The crystal lies 102 meV per atom above another structure of this formula, a measured one (COD 1538673) in space group P6_3/mmc."]}, "run_times": {"this_property": ["Our DFT code, r²SCAN single point with density of states (4 atoms, 630 k-points, 3,978-point k-mesh for the density of states): 21 s on 16 vCPUs (Intel Xeon)."]}}